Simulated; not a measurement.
{"formula": "Ni2VSn", "space_group": "C2/m", "property": "magnetic ground state among collinear orders", "method": {"name": "r²SCAN", "program": "dft", "known_error": "On metals of V to Ni other than oxides and halides in our tests, it told rightly whether a magnet has a net moment or is an antiferromagnet in 82 of 96, made strong magnets' net moments 14% too large on average, and gave moments to 13 of 22 that have no magnetic order. Its competing phases and elements may have used one too. Put on one zero, their energies agreed within 0.13 meV per atom in nine of ten, but about one magnetic run in fifty ended in another state."}, "notes": ["The moments are spins alone, and a site's is that within a sphere whose radius is about 0.4 of its atom's shortest bond.", "A label such as Ni1 counts that element's sites, in the structure's order.", "The values with spin–orbit coupling rest on a further run, with no atom moved and the spins started along c. All the others leave it out.", "r²SCAN can give a metal moments that are too large, or that the real one lacks, and can choose the wrong order."], "caution": "Some of these results are doubtful; see the notes after them.", "values": {"magnetic_order": "antiferromagnetic", "kind_of_order_is_decided_in_this_method": true, "net_moment_μB_per_formula_unit": 0.0, "site_moments_μB": {"Ni1": [0.07, -0.07], "V": [1.59, -1.59]}, "with_spin_orbit": {"sizes_of_spin_moments_μB": {"V": 1.59}}, "without_it_on_the_same_k_points": {"sizes_of_spin_moments_μB": {"V": 1.6}}, "list_of_orders": [{"order": "the ground state's order (spins opposed in 7/12 of the V–V pairs at 4.26 Å and half at 6.02 Å)", "energy_meV_per_magnetic_atom": -29}, {"order": "spins opposed in half of the V–V pairs at 4.26 Å and 2/3 at 6.02 Å", "energy_meV_per_magnetic_atom": -29}, {"order": "spins opposed in half of the V–V pairs at 4.26 Å and all at 6.02 Å", "energy_meV_per_magnetic_atom": -22}, {"order": "spins opposed in 1/3 of the V–V pairs at 4.26 Å and 1/3 at 6.02 Å", "energy_meV_per_magnetic_atom": -20}, {"order": "parallel spins", "energy_meV_per_magnetic_atom": 0}]}, "structure": {"cell": {"a": 7.55, "b": 4.149, "c": 7.574, "beta": 113.27}, "sites": [["Ni", "4i", 0.1224, 0, 0.3716], ["Ni", "4i", 0.3746, 0, 0.1251], ["V", "4i", 0.2513, 0, 0.7503], ["Sn", "2a", 0, 0, 0], ["Sn", "2d", 0, 0.5, 0.5]], "relaxed_in": "r²SCAN", "starting_structure": "a measured one from the Crystallography Open Database"}, "ground_state": {"method": "r²SCAN", "program": "dft", "energy_above_hull_meV_per_atom": 84}, "notes_on_the_results": {"notes": ["By their coarse meshes of k-points, the list's energies can be several meV off.", "The crystal's structure is within 0.1 Å of space group I4/mmm.", "The crystal's relaxation began in space group Fm-3m with 4 atoms in the primitive cell, and didn't keep that symmetry.", "Spins are parallel out to 4.15 Å, and opposed in all of the V–V pairs at 4.17 Å and in 3/4 at 4.31 Å.", "This is the lowest state found from eight collinear starts. The list's distances and energies, per V, are from rougher runs with fewer k-points, on the structure relaxed from parallel spins. With the two compared states relaxed and with the full k-points, this state lies 52 meV per V below parallel spins. The list leaves out further states, from −17.6 up."]}}